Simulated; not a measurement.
{"formula": "Sr3(BO3)P", "space_group": "P6_3/mmc", "property": "relaxed structure and formation energy", "method": {"name": "r²SCAN", "program": "dft", "known_error": "On oxides and halides in our tests, it missed measured formation enthalpies by 0.07 eV per atom and volumes by 1% on average. Its competing phases and elements may have used one too. Put on one zero, their energies agreed within 0.13 meV per atom in nine of ten, but about one magnetic run in fifty ended in another state."}, "notes": ["A learned potential took the relaxation's first steps, and DFT finished it. No distortion of lower symmetry was looked for, except any that an order of spins or orbitals brings, so the crystal may be unstable against one.", "The hull is built from a list of measured and predicted phases of these elements, in the same method. Most of those were relaxed by a learned potential and then loosely by DFT, which in a few left the potential's cell as it was.", "A label such as Sr1 counts that element's sites, in the structure's order.", "Our list of phases has no other structure of this formula, so none was compared.", "The gap in r²SCAN is typically 20 to 30% too narrow, by our tests."], "values": {"formation_energy_eV_per_atom": -2.57, "energy_above_hull_meV_per_atom": 0, "cohesive_energy_eV_per_atom": 5.51, "band_gap_eV": 2.57, "gap_is_direct": false, "least_direct_gap_eV": 2.69, "density_g_per_cm3": 3.83, "volume_Å3_per_atom": 19.1, "magnetic_order": "none", "dimensions_of_bonding": 3, "is_polar": false, "nearest_neighbours_Å": {"B–O": 1.38, "Sr–O": 2.52, "Sr–P": 3.19}, "neighbours": {"Sr1": "6 O at 2.63 Å and 2 P at 3.19 Å [SrO₆P₂ hexagonal bipyramid]", "Sr2": "3 O at 2.52 Å and 3 P at 3.30 Å", "B": "3 O at 1.38 Å", "P": "8 Sr (2 at 3.19 and 6 at 3.30 Å)", "O": "1 B at 1.38 Å and 4 Sr (2 at 2.52 and 2 at 2.63 Å)"}, "shortest_distances_of_other_pairs_Å": {"Sr–B": 3.04, "Sr–Sr": 3.58}, "lowest_mixture_of_other_formulas": [{"formula": "Sr3(BO3)2", "space_group": "R-3c", "share_of_atoms": 0.633, "formation_energy_eV_per_atom": -3.097, "structure_is_from": "the Materials Project"}, {"formula": "Sr4P2O", "space_group": "I4/mmm", "share_of_atoms": 0.207, "formation_energy_eV_per_atom": -1.779, "structure_is_from": "the Materials Project"}, {"formula": "Sr5P4", "space_group": "Cmce", "share_of_atoms": 0.148, "formation_energy_eV_per_atom": -1.285, "structure_is_by_analogy": true}, {"formula": "SrB6", "space_group": "Pm-3m", "share_of_atoms": 0.011, "formation_energy_eV_per_atom": -0.527, "structure_is_from": "the Materials Project"}], "energy_above_that_mixture_meV_per_atom": -44}, "measured": ["Measured at an unlisted temperature: a = 5.259 Å and c = 12.706 Å (Zeitschrift für Kristallographie, 1995; COD 8103468). The relaxed volume is 0.4% larger. In the measured cell, the relaxed fractional coordinates put every atom within 0.02 Å of its measured place.", "Measured: volume 19.02 Å³/atom (diffraction)."], "structure": {"cell": {"a": 5.262, "c": 12.742}, "sites": [["Sr", "2b", 0, 0, 0.25], ["Sr", "4f", "1/3", "2/3", 0.6009], ["B", "2c", "1/3", "2/3", 0.25], ["P", "2a", 0, 0, 0], ["O", "6h", 0.4845, 0.969, 0.25]], "relaxed_in": "r²SCAN", "before_relaxation": {"source": "a measured one from the Crystallography Open Database", "space_group": "P6_3/mmc", "cell": {"a": 5.259, "c": 12.706}, "sites": [["Sr", "2b", 0, 0, 0.25], ["Sr", "4f", "1/3", "2/3", 0.6], ["B", "2c", "1/3", "2/3", 0.25], ["P", "2a", 0, 0, 0], ["O", "6h", 0.4844, 0.9688, 0.25]]}}, "notes_on_the_results": {"notes": ["Through its 2 P and 6 O, Sr1 shares faces with 6 Sr, edges with 3 B, and corners with 14 Sr. Through its 3 P and 3 O, Sr2 shares faces with 4 Sr, edges with 3 Sr, and corners with 12 Sr (Sr–P–Sr 106 to 180°) and 3 B. Through its 3 O, B shares edges with 3 Sr, and corners with 6 Sr.", "The formation energy is relative to fcc Sr (ferromagnetic in r²SCAN, unlike the real metal; the moments lower that metal by about 8 meV per Sr atom), α-rhombohedral B, black P (measured enthalpies usually start from red P or else from white P, which lies higher) and O₂ molecules.", "The relaxed crystal is itself among the listed phases, one from the Materials Project, and the Materials Project or the COD lists a sample in its space group.", "No moments survive from a start with parallel spins.", "The band gap is indirect, from K to Γ. The least direct gap lies at M."]}, "run_times": {"relaxation_and_ground_state": ["r²SCAN single point, 2 runs (16 atoms): 8 s (147 k-points) and 11 s (50 k-points, spin-polarised) on 4 vCPUs (AMD EPYC).", "r²SCAN relaxation (16 atoms, 50 k-points, 5 steps): 10 s on 4 vCPUs (AMD EPYC).", "r²SCAN single point with band energies, 2 runs (16 atoms, 50 k-points): 10 s (bands at 18 k-points) and 14 s (bands at 37 k-points) on 4 vCPUs (AMD EPYC).", "Together these used 3.5 vCPU-minutes."]}}